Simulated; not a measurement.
{"formula": "HgInAsSe", "space_group": "R3m", "property": "point defect", "of": {"defect": "Mg on In's site"}, "method": {"name": "r²SCAN+rVV10 supercell at one k-point, searched from several starting structures in PBEsol, corrected for its size, and set against HSE06's band edges", "program": "VASP 6.6.1, with our DFT code for the band edges and the permittivity, and pydefect 0.10.1 for the correction", "known_error": "Twenty-four acceptors' levels were 0.26 eV from measured ones on average, and mostly too deep; formation energies were 0.5 eV off for Schottky and Frenkel pairs, nearly all in halides, and a like calculation of neutral oxygen vacancies was 0.8 eV off; those tests had no host whose gap r²SCAN closes."}, "notes": ["Charges from +1 to −1 were calculated, in a supercell of 48 atoms whose images lie 11.4 Å apart. There, at one mean-value k-point, away from Γ, VASP relaxed nine defect structures with PBEsol, and then, with r²SCAN+rVV10, the best at each charge that the defect held. A relaxation stops, often at its first step in the second functional, once it is predicted to gain under 4 meV more in the first or 8 meV in the second, and that gain is counted. One that runs out of steps may have up to 50 meV left. The size correction (after Kumagai and Oba) uses a static permittivity of 16.0 to 18.5 by axis, from our DFT code's perturbation theory with r²SCAN. That functional gives this crystal next to no gap, so the permittivity is a rough one, from a coarse k-mesh that avoids the points of high symmetry."], "caution": "Some of these results are doubtful; see the notes after them.", "values": {"host_band_gap_eV": 0.2, "stable_charges": [0, -1], "transition_levels": [{"charges": "0/-1", "above_valence_band_eV": 0.02, "below_conduction_band_eV": 0.18, "kind": "shallow acceptor"}], "formation_energy_with_fermi_level_at_valence_band_top_eV": {"+1": 2.49, "0": 1.73, "-1": 1.76}, "formation_energy_with_fermi_level_in_mid_gap_eV": 1.66, "growth_for_these_energies": {"favours_the_defect": "most", "chemical_potentials_from_elements_at_0_K_eV": {"Mg": -2.34, "In": -0.72}, "in_equilibrium_with": ["the phases into which the crystal would decompose, in its place", "elemental As", "elemental Hg", "solid HgIn₃AsSe₄ (structure by analogy)", "solid MgIn₂Se₄ from the Materials Project"]}}, "structure": {"cell": {"a": 4.311, "c": 21.274}, "sites": [["Hg", "3a", 0, 0, 0], ["In", "3a", 0, 0, 0.4926], ["As", "3a", 0, 0, 0.1207], ["Se", "3a", 0, 0, 0.6159]], "relaxed_in": "r²SCAN+rVV10", "starting_structure": "a calculated one, made by putting other elements into a structure from the Materials Project or the Crystallography Open Database and relaxing it with the learned potential PET-OMat"}, "ground_state": {"method": "r²SCAN+rVV10", "program": "our DFT code", "energy_above_hull_meV_per_atom": 24, "magnetic_order": "none"}, "notes_on_the_results": {"notes": ["Aligned by the mean electrostatic potential, HSE06's valence-band top lies 0.18 eV below r²SCAN+rVV10's, and its conduction-band bottom 0.03 eV above r²SCAN+rVV10's, whose gap is 0.00 eV with the supercell's settings. Since its bands meet or nearly do, r²SCAN+rVV10's edges needn't be the same states as HSE06's, so whatever rests on them is rough. Spin–orbit coupling is left out, and may narrow that gap by up to a few tenths of an eV. Unless it is said below, a deep level stays put while those edges move, so its depth changes by that edge's shift.", "The level (0/−1) is shallow: no deeper state of its hole was found by a search that began in PBEsol, and a hydrogen-like model with a calculated band mass of 0.55 free-electron masses binds it by roughly 0.024 eV. No positive state was found to be stable in the gap (though the crossing (+1/−1) lies only 0.37 eV inside the valence band).", "At a charge of −1, it has 1 Se at 2.51 Å and 3 As at 2.57 Å, where In had 3 As at 2.62 Å and 1 Se at 2.62 Å.", "At a charge of +1 it or the atoms near it can rearrange, but the best such structure that was found misses being stable by 0.76 eV where it comes nearest: it has 3 As at 2.54 to 2.59 Å and 1 Se at 2.60 Å, where In had 3 As at 2.62 Å and 1 Se at 2.62 Å, and lies 0.3 Å off the site, and 2 Se atoms have moved 0.8 to 1.1 Å off their sites, and two Se have formed a bond of 2.42 Å.", "These energies put the crystal 24 meV per atom above its competing phases of other formulas, which is within the functional's error, so it is taken as level with them, which narrows the chemical potentials' range or fixes them.", "With so narrow a gap in r²SCAN the bands are far from parabolic, so the band mass is rough, and so is a shallow level's depth. Only the nearest neighbours are listed, so longer bonds may be left out.", "The remaining notes are on the crystal's structure and ground state.", "The ground state's bands, in r²SCAN+rVV10, touch or overlap only slightly, and that functional can close a real gap."]}, "run_times": {"this_property": ["Our DFT code, r²SCAN single point, 2 runs (4 atoms): 4 s (108 k-points) and 31 s (2,048 k-points) on 4 vCPUs (AMD EPYC).", "Our DFT code, r²SCAN single point with band energies, 2 runs (4 atoms, 500 k-points): 13 s (bands at 3 k-points) and 22 s (bands at 213 k-points) on 4 vCPUs (AMD EPYC).", "Our DFT code, r²SCAN single point with band energies (4 atoms, 500 k-points, bands at 663 k-points): 14 s on 16 vCPUs (AMD EPYC).", "Our DFT code, HSE06 single point (4 atoms, 196 k-points): 37 s on 16 vCPUs (AMD EPYC).", "Our DFT code, HSE06 single point with band energies, 2 runs (4 atoms, 196 k-points, bands at 3 k-points): 47 to 57 s each on 16 vCPUs (AMD EPYC).", "Our DFT code, r²SCAN single point with band energies (4 atoms, 196 k-points, bands at 4 k-points): 4 s on 4 vCPUs (AMD EPYC).", "Our DFT code, r²SCAN DFPT permittivity and Born charges with their ground state (4 atoms, 64 k-points): 82 s on 4 vCPUs (AMD EPYC).", "Our DFT code, r²SCAN DFPT Γ-point phonons with their ground state (4 atoms, 64 k-points): 3.2 min on 4 vCPUs (AMD EPYC).", "pydefect, finite-size charge corrections, 8 runs: 2 to 3 s each on 4 vCPUs (AMD EPYC), summing to 17 s.", "Its runs, timed or not, include those on the perfect crystal, and any on an element, but not those behind its hull of competing phases."]}}